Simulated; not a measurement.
{"formula": "KLiGeCl4", "space_group": "P2_1/m", "property": "relaxed structure and formation energy", "method": {"name": "r²SCAN+rVV10", "program": "dft"}, "notes": ["The hull is built from a list of measured and predicted phases of these elements, in the same method. Most of those were relaxed by a learned potential and then loosely by DFT, which in a few left the potential's cell as it was.", "A label such as Cl1 counts that element's sites, in the structure's order.", "The formation energy is relative to bcc K, bcc Li, diamond Ge and Cl₂ molecules.", "Our list of phases has no other structure of this formula, so none was compared.", "The gap of a halide in r²SCAN+rVV10 is typically 25 to 35% too narrow, by our tests."], "caution": "Some of these results are doubtful; see the notes after them.", "structure": {"cell": {"a": 5.633, "b": 6.819, "c": 10.03, "beta": 114.44}, "sites": [["K", "2e", 0.1842, 0.25, 0.4285], ["Li", "2e", 0.7405, 0.25, 0.8046], ["Ge", "2e", 0.3875, 0.25, 0.0599], ["Cl", "2e", -0.033, 0.25, 0.0701], ["Cl", "2e", 0.812, 0.25, 0.5995], ["Cl", "4f", 0.5659, 0.0092, 0.2374]], "relaxed_in": "r²SCAN+rVV10", "before_relaxation": {"source": "a calculated one from the Alexandria database", "space_group": "P2_1/m", "cell": {"a": 7.562, "b": 6.909, "c": 8.875, "beta": 111.95}, "sites": [["K", "2e", 0.2096, 0.25, 0.4717], ["Li", "2e", 0.7833, 0.25, 0.8137], ["Ge", "2e", 0.2893, 0.25, 0.0234], ["Cl", "2e", 0.0093, 0.25, 0.0885], ["Cl", "2e", 0.9132, 0.25, 0.6229], ["Cl", "4f", 0.4452, 0.0049, 0.2176]]}}, "values": {"formation_energy_eV_per_atom": -1.645, "energy_above_hull_meV_per_atom": 65, "cohesive_energy_eV_per_atom": 3.34, "band_gap_eV": 3.58, "gap_is_direct": true, "least_direct_gap_eV": 3.58, "density_g_per_cm3": 2.47, "volume_Å3_per_atom": 25.06, "magnetic_order": "none", "dimensions_of_bonding": 3, "is_polar": false, "nearest_neighbours_Å": {"Li–Cl": 2.25, "Ge–Cl": 2.32, "K–Cl": 3.21}, "neighbours": {"K": "11 Cl at 3.21 to 3.79 Å and 1 Li at 3.78 Å", "Li": "4 Cl (1 at 2.25, 2 at 2.38 and 1 at 2.43 Å) [LiCl₄, with angles of 96, 102, 103 and 142°]", "Ge": "3 Cl (2 at 2.32 and 1 at 2.41 Å) [GeCl₃ trigonal pyramid]", "Cl1": "1 Ge at 2.41 Å, 1 Li at 2.43 Å and 1 K at 3.28 Å", "Cl2": "1 Li at 2.25 Å and 4 K (1 at 3.21, 1 at 3.23 and 2 at 3.42 Å)", "Cl3": "1 Ge at 2.32 Å, 1 Li at 2.38 Å and 3 K (1 at 3.53, 1 at 3.60 and 1 at 3.79 Å)"}, "shortest_distances_of_other_pairs_Å": {"Li–Ge": 3.48, "Ge–Ge": 3.99}, "lowest_mixture_of_other_formulas": [{"formula": "KGeCl3", "space_group": "P2_1/m", "share_of_atoms": 0.714, "formation_energy_eV_per_atom": -1.544, "structure_is_by_analogy": true}, {"formula": "LiCl", "space_group": "Fm-3m", "share_of_atoms": 0.286, "formation_energy_eV_per_atom": -2.126, "structure_is_from": "the Materials Project"}], "energy_above_that_mixture_meV_per_atom": 65}, "notes_on_the_results": {"notes": ["DFT reaches this structure both by itself and after a learned potential has taken the relaxation's first steps. No distortion of lower symmetry was looked for, except any that an order of spins or orbitals brings, so the crystal may be unstable against one.", "The crystal's relaxation moved far from the starting structure.", "Through its 4 Cl, Li shares corners with 3 Ge. Through its 3 Cl, Ge shares corners with 3 Li. That count leaves out K.", "No moments survive from a start with parallel spins.", "The band gap is direct, at the zone-boundary point k = (0.5, 0, 0). Here k is in the reciprocal axes of the conventional cell."], "on_the_method": {"known_error": "On compounds with a large volume per atom in our tests, it missed measured formation enthalpies by 0.06 eV per atom and volumes by 1.7% on average. Its competing phases and elements may have used any of our builds. Put on one zero, their energies agreed within 0.13 meV per atom in nine of ten, but about one magnetic run in fifty ended in another state."}}, "run_times": {"relaxation_and_ground_state": ["The learned potential PET-MAD, first guess at the structure, which DFT may not use (14 atoms): 13 s on 4 vCPUs (AMD EPYC).", "r²SCAN+rVV10 single point, 2 runs (14 atoms, 24 k-points, spin-polarised): 25 to 27 s each on 4 vCPUs (Intel Xeon).", "r²SCAN+rVV10 single point (14 atoms, 120 k-points): 11 s on 16 vCPUs (Intel Xeon).", "r²SCAN+rVV10 relaxation, 4 runs (14 atoms): from 6 s (24 k-points, 2 steps) to 17 s (24 k-points, 13 steps) on 16 vCPUs (Intel Xeon), summing to 43 s.", "r²SCAN+rVV10 single point with band energies (14 atoms, 30 k-points, bands at 77 k-points): 9 s on 16 vCPUs (Intel Xeon).", "r²SCAN+rVV10 single point with band energies (14 atoms, 30 k-points, bands at 5 k-points): 12 s on 4 vCPUs (Intel Xeon).", "Together these used 22 vCPU-minutes."]}}